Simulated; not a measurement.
{"formula": "YbB6", "space_group": "Pm-3m", "property": "relaxed structure and ground state", "method": {"name": "RPBE", "program": "dft", "in_general": "The crystal is relaxed with density functional theory in a plane-wave PAW code, using RPBE, a GGA functional, with spin. DFT starts from a learned potential's guess (PET-MAD or PET-OMat) where that lies near the starting structure, and from the starting structure too where the guess goes far. A few collinear magnetic orders are tried wherever a moment survives, and the relaxation keeps the starting symmetry unless such an order lowers it. All this is at 0 K, for perfectly ordered crystals, without zero-point energy, spin–orbit coupling, a Hubbard U or long-range dispersion forces."}, "notes": ["Yb's 4f electrons are in the valence. Functionals often place such levels poorly, and we haven't tested RPBE on them."], "structure": {"cell": {"a": 4.156}, "sites": [["Yb", "1a", 0, 0, 0], ["B", "6f", 0.2007, 0.5, 0.5]], "relaxed_in": "RPBE", "starting_structure": "a calculated one from the Materials Project", "before_relaxation": {"space_group": "Pm-3m", "cell": {"a": 4.128}, "sites": [["Yb", "1a", 0, 0, 0], ["B", "6f", 0.2014, 0.5, 0.5]]}}, "values": {"volume_Å3_per_atom": 10.26, "density_g_per_cm3": 5.5, "formation_energy_eV_per_atom": -0.405, "band_gap_eV": 0.0, "magnetic_order": "none"}, "notes_on_the_results": {"notes": ["Relaxed YbB₆: space group Pm-3m, 7 atoms in the primitive cell, 10.26 Å³ per atom, 5.50 g/cm³", "Neighbours: Yb has 24 B at 3.05 Å. B has 5 B (1 at 1.67 and 4 at 1.76 Å) and 4 Yb at 3.05 Å.", "Formation energy: −0.405 eV per atom, from fcc Yb (space group Fm-3m) and α-rhombohedral B (space group R-3m).", "Magnetism: no moments survive from a start with parallel spins.", "Band gap (RPBE): none, as the valence and conduction bands overlap, by at least 0.04 eV. The density of states at the Fermi level, averaged over about 0.1 eV, is 0.26 per eV per atom."]}, "run_times": {"this_calculation": ["RPBE single point, 5 runs (7 atoms): from 1 s (864 k-points) to 2 s (500 k-points, spin-polarised, light settings) on 4 vCPUs (AMD EPYC), summing to 8 s.", "RPBE relaxation (7 atoms, 256 k-points, 5 steps): 3 s on 4 vCPUs (AMD EPYC).", "RPBE single point with band energies, 4 runs (7 atoms, 686 k-points): from 2 s (bands at 54 k-points) to 5 s (bands at 347 k-points) on 4 vCPUs, summing to 13 s.", "Together these used 96 vCPU-seconds."]}}